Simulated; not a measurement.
{"formula": "YAlS3", "space_group": "Pnma", "property": "band gap", "method": {"name": "HSE06, without phonons or spin–orbit coupling, but for the values that name the coupling", "program": "dft", "known_error": "In our tests on 150 semiconductors to which it gave 1 to 4 eV, HSE06 missed the measured gap by 0.3 eV on average, and was up to about 1 eV too narrow in ionic ones."}, "notes": ["HSE06's band edges were sought on its k-mesh, at points where the ground state's bands lie at or near their edges, and where its own levels pointed to a narrower gap. So a place that symmetry doesn't fix is usually taken from those bands, and is only rough.", "Coordinates of k are in the reciprocal axes of the conventional cell."], "caution": "The crystal's structure or ground state is in some doubt; see the notes after the results.", "structure": {"cell": {"a": 6.794, "b": 9.048, "c": 6.255}, "sites": [["Y", "4c", 0.1012, 0.25, 0.4641], ["Al", "4a", 0, 0, 0], ["S", "4c", 0.4713, 0.25, 0.6239], ["S", "8d", 0.1841, 0.5578, 0.6836]], "relaxed_in": "r²SCAN", "starting_structure": "a calculated one from the Alexandria database"}, "values": {"band_gap_eV": 3.19, "gap_type": "indirect", "valence_top_at": "Γ", "conduction_bottom_at": "near k = (0.25, 0, 0.31)", "least_direct_gap_eV": 3.46, "least_direct_gap_at": "near k = (0.17, 0, 0.25)", "band_gap_with_spin_orbit_eV": 3.17}, "ground_state": {"method": "r²SCAN", "program": "dft", "energy_above_hull_meV_per_atom": 46, "band_gap_eV": 2.69, "magnetic_order": "none"}, "notes_on_the_results": {"notes": ["The gap with spin–orbit coupling is HSE06's, less the 0.02 eV that the coupling takes from the gap in r²SCAN on this structure.", "The remaining notes are on the crystal's structure and ground state.", "Another structure of this formula, one from Alexandria in space group Ama2, lies 8 meV per atom below the crystal."]}, "run_times": {"this_property": ["HSE06 single point with band energies (20 atoms, 36 k-points, bands at 6 k-points): 38 s on 16 vCPUs (AMD EPYC).", "r²SCAN+SOC single point with band energies (20 atoms, 24 k-points, with a search for the band edges over many further k-points): 21 s on 16 vCPUs (AMD EPYC).", "Together these used 16 vCPU-minutes.", "Of these, the runs added for a study of the band edges with spin–orbit coupling (methods run: r²SCAN+SOC) used 5.6 vCPU-minutes.", "A calculation may also rest on runs that weren't added for it."]}}